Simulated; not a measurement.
{"property": "core-level binding energies and their shifts (XPS)", "surface": "amorphous Al₂O₃ with 7.2 OH per nm²", "species": "SiHCl3 (trichlorosilane), after a reaction on the surface. It is split into Cl2H2OSi (with OH from the slab, with no bond to the surface) and Cl (bonded to the surface's Al). Within the adsorbate 1 Si–Cl bond opened. Within the slab 1 Al–O and 1 O–H bonds opened and 1 O–H bond formed.", "structure_from": "r²SCAN+rVV10 in our DFT code relaxed it, after a search with a learned potential. That search was for the whole adsorbate and met this product on the way, so other products may lie lower, and the barrier to it wasn't calculated. In that functional it lies at -1.44 eV from the clean slab and the free adsorbate.", "series": ["Core levels of the products of the adsorption of the chlorosilanes on amorphous Al₂O₃ with 7.2 OH per nm², changing the number of Cl", "Core levels of the products of the adsorption of SiHCl3 on hydroxylated amorphous oxides, changing the oxide"], "slab": "The slab was cut from a glass that the learned potential PET-MAD-S 1.6 quenched from the melt, and that r²SCAN+rVV10 relaxed to zero stress. Its lower part is held, and carries three split water molecules. That potential placed the water, and annealed the slab, and r²SCAN+rVV10 then chose among several forms. Here its cell has 36 Al, 61 O, 15 H, Si and 3 Cl in all, on 1.11 nm², which makes 0.90 of the added species per nm². This is one patch of 1.1 nm² of one glass, whose sites differ from each other and from other patches'. The clean face is metastable, as a rearranged form of a slab of 111 atoms lies about 1.0 eV lower in r²SCAN+rVV10.", "definition": "A binding energy is the energy that takes one electron out of that atom's core shell, with the other electrons relaxed and the nuclei held, as in the main line of an X-ray photoelectron spectrum (XPS). It counts from the clean face's vacuum level, with the substrate's own lines held where they are on the clean face, as spectra are aligned in practice. A measured spectrum counts from the sample's Fermi level, and so lies several eV lower, so it's the distances between the lines here, the substrate's included, that compare with one. A shift is this line less the other, so that a positive one is a higher binding energy. Its initial-state part is the change in the depth of the shell's Kohn–Sham level without a hole, and its final-state part is the rest, which is negative where the hole is better screened. Satellites, multiplets and vibrations are left out.", "method": "Plane-wave PAW DFT in VASP 6.6.1, in r²SCAN, HSE06 and PBEsol, all on that one structure, with a cutoff of 450 eV, real-space projectors, Gaussian smearing of 0.05 eV, the Γ point, and the Coulomb kernel cut off across the vacuum. The PAW files are Al_GW, O, H, Si_GW and Cl_GW. Each energy is the difference of two self-consistent total energies, with and without the hole (ΔSCF). The hole is spherical and has no spin, and the rest of the core is frozen. The runs have no spin. The electron leaves the slab. Our own classical correction turns the thin slab, with a hole in every cell, into a thick solid with one hole. It treats the hole as a charge in a layered dielectric (after Komsa and Pasquarello, Phys. Rev. Lett. 110, 095505, 2013), whose permittivity is the slab's own answer to a field in r²SCAN. With a hole the bands' fillings are held, with few or no empty bands, so VASP's warnings of too few bands and of their order are expected. The energy is minimised until a step gains under 3 meV, or for at most 16 steps (twice, if those still gain over 30), in PBEsol from the ground state's orbitals, and then in each other functional from the last one's. That aims at the state which grows out of the ground state, though where the hole pulls an empty level down, electrons can drift into it. Charges are Bader's, from critic2, and count the hole's own. They're only a rough guide to a shift, since a hole makes its atom's basin swell, and the border between two atoms of one element moves easily. So a species' gain of Bader electrons overstates what the hole draws from the slab, most of all where its atom is bonded to the surface. A bond here is a distance within about 0.4 Å of the sum of two covalent radii. For H that is 0.3 Å, so a line's fragment may be named without an H that bridges to the surface.", "scale": "The calculation gives only differences, so each functional is made to match one measured line of each element, which no shift depends on: Si 2p3/2 at 107.1 eV in SiH4 gas (our estimate from the 107.3 eV that Ozaki et al., 2016 give for Si 2p, which we take for the doublet's centre); Cl 2p3/2 at 207.39 eV in HCl gas (as given by Beach, 1985); Al 2p3/2 at 72.7 eV from the Fermi level in aluminium (as given by Preobrajenski et al., 2021), with HSE06 made to match r²SCAN on AlCl3 gas instead; O 1s at 539.9 eV in H2O gas (as given by Ozaki et al., 2016). ", "known_errors": "Our lab check was on OH, water and small molecules on oxides, half of them on TiO₂. r²SCAN missed 14 measured shifts between two lines of one element in one sample by 0.30 eV on average, or 11% of their mean size (HSE06 by 0.31 eV and PBEsol by 0.29 eV), and by 1.1 at most, and had the right sign in 14 of the 14 of 0.2 eV or more. It missed 4 distances between lines of unlike elements by 0.34 eV on average, or 0.16% (HSE06 by 0.26 eV and PBEsol by 0.53 eV), and by 0.5 at most. That met our own marks. It had no case like this one, with such a species on this sort of substrate, so these values' errors may be larger. The scale of Al is set in a metallic crystal, and carries over to other materials less well. On such scales r²SCAN's binding energies of gases were off from measurements by -0.1 to +0.1 eV for Sn, -1.2 to -0.3 eV for Ti, -1.1 to -0.3 eV for Cr, +0.3 to +0.4 eV for Fe and +0.2 to +0.9 eV for Co (at most 0.3%), and no other element was tested. A distance between such a line and another element's has that error too, and shifts between like compounds should be surer. On the molecules by which we chose the PAW files, r²SCAN's shifts differed on average from those of all-electron PySCF, whose whole core relaxes, by 0.18 eV for Si (7%; 6 molecules; 0.11 eV in the final-state part alone), 0.09 eV for Cl (3%; 7 molecules; 0.03 eV in the final-state part alone), 0.15 eV for Al (6%; 6 molecules; 0.09 eV in the final-state part alone) and 0.03 eV for O (2%; 8 molecules; 0.05 eV in the final-state part alone). In tests on a few insulators and semiconductors, a line moved by 0.03 eV on average and 0.16 at most with the holes twice as far apart, at the same coverage (21 holes, in PBEsol); by 0.03 eV on average and 0.10 at most with a thicker slab (9 holes, in PBEsol); by 0.01 eV on average and 0.08 at most with a finer k-mesh (15 holes, in PBEsol); by 0.03 eV on average and 0.13 at most with a cutoff of 600 eV and exact projectors (9 holes, in r²SCAN). Between our thin slabs of one compound, the distance of the substrate's own lines from each other varies by up to about 0.4 eV (0.7 in SrTiO₃). No shift of a surface species from a free molecule was checked against measurements, and such a one also has the error of the face's vacuum level. The lines are for this coverage, and include the field of the species in the other cells. In three PBEsol tests outside metals, a quarter of the coverage moved a line by 0.14 to 0.37 eV, or 14 to 27% of the species' change to the vacuum level. A line also depends on its structure: bonds 0.02 Å shorter moved one molecule's Hf 4f by 0.22 eV.", "substrate": {"about": "Its own lines are of a hole on one atom near the clean slab's middle, which is only 5 Å under its outermost atoms, moved by their initial-state shifts to the mean of that element's atoms there.", "binding_energy_eV": {"Al 2p3/2": {"r²SCAN": 79.2, "HSE06": 79.16, "PBEsol": 78.93}, "O 1s": {"r²SCAN": 536.03, "HSE06": 535.99, "PBEsol": 536.04}}, "standard_deviation_of_those_atoms'_levels_in_r²SCAN_eV": {"Al": 0.38, "O": 0.44}, "electronic_permittivity_in_the_slab's_middle_in_r²SCAN": 2.8, "change_of_the_vacuum_level_from_the_clean_face's_in_r²SCAN_eV": 0.45}, "lines": [{"line": "Si 2p3/2", "atom": "Si1", "which_is": "Si in Cl2HSi, bonded to H and 2 Cl, and to O of the surface", "atoms_like_it_with_itself": 1, "bond_lengths_ang": {"H": [1.46], "Cl": [2.03, 2.08], "surface O": [1.63]}, "height_over_the_clean_face's_outermost_heavy_atom_ang": 0.4, "binding_energy_eV": {"r²SCAN": 108.01, "HSE06": 108.08, "PBEsol": 107.78}, "shifts": [{"from": "free SiHCl3's Si bonded to H and 3 Cl", "eV": {"r²SCAN": -1.53, "HSE06": -1.53, "PBEsol": -1.6}, "initial-state_part_in_r²SCAN_eV": -0.85, "final-state_part_in_r²SCAN_eV": -0.68}], "in_r²SCAN": {"bader_charge_without_and_with_the_hole_e": [2.91, 2.44], "species'_gain_of_bader_electrons_with_the_hole": 0.25, "correction_for_the_hole's_images_already_included_eV": 3.04}}, {"line": "Cl 2p3/2", "atom": "Cl2", "which_is": "Cl, bonded to Al of the surface", "atoms_like_it_with_itself": 1, "bond_lengths_ang": {"surface Al": [2.16]}, "height_over_the_clean_face's_outermost_heavy_atom_ang": 0.3, "binding_energy_eV": {"r²SCAN": 203.41, "HSE06": 203.4, "PBEsol": 203.41}, "shifts": [{"from": "free SiHCl3's Cl bonded to Si", "eV": {"r²SCAN": -3.19, "HSE06": -3.2, "PBEsol": -3.18}, "initial-state_part_in_r²SCAN_eV": -2.28, "final-state_part_in_r²SCAN_eV": -0.91}], "in_r²SCAN": {"bader_charge_without_and_with_the_hole_e": [-0.83, 0.01], "species'_gain_of_bader_electrons_with_the_hole": 0.13, "correction_for_the_hole's_images_already_included_eV": 2.97}}, {"line": "Cl 2p3/2", "atom": "Cl3", "which_is": "Cl in Cl2HSi, bonded to Si", "atoms_like_it_with_itself": 2, "bond_lengths_ang": {"Si": [2.03]}, "height_over_the_clean_face's_outermost_heavy_atom_ang": 0.7, "binding_energy_eV": {"r²SCAN": 205.19, "HSE06": 205.19, "PBEsol": 205.12}, "shifts": [{"from": "free SiHCl3's Cl bonded to Si", "eV": {"r²SCAN": -1.41, "HSE06": -1.4, "PBEsol": -1.47}, "initial-state_part_in_r²SCAN_eV": -0.64, "final-state_part_in_r²SCAN_eV": -0.77}], "in_r²SCAN": {"bader_charge_without_and_with_the_hole_e": [-0.75, 0.04], "species'_gain_of_bader_electrons_with_the_hole": 0.1, "range_of_the_like_atoms'_initial-state_shifts_from_this_one_eV": [0.0, 0.15], "correction_for_the_hole's_images_already_included_eV": 3.07}}, {"line": "Al 2p3/2", "atom": "Al4", "which_is": "surface Al bonded to 4 O, and to Cl of the species", "atoms_like_it_with_itself": 1, "bond_lengths_ang": {"O": [1.79, 1.87, 1.91, 1.94], "species Cl": [2.16]}, "height_over_the_clean_face's_outermost_heavy_atom_ang": -1.5, "binding_energy_eV": {"r²SCAN": 79.3, "HSE06": 79.26, "PBEsol": 79.04}, "shifts": [{"from": "the substrate's own line", "eV": {"r²SCAN": 0.11, "HSE06": 0.1, "PBEsol": 0.1}, "initial-state_part_in_r²SCAN_eV": 0.0, "final-state_part_in_r²SCAN_eV": 0.11}], "in_r²SCAN": {"bader_charge_without_and_with_the_hole_e": [2.48, 2.87], "correction_for_the_hole's_images_already_included_eV": 2.8}}, {"line": "O 1s", "atom": "O5", "which_is": "surface O bonded to H, and to Si of the species", "atoms_like_it_with_itself": 1, "bond_lengths_ang": {"H": [0.98], "species Si": [1.63]}, "hydrogen_bonds": ["donated to O, 1.85 Å from the H"], "height_over_the_clean_face's_outermost_heavy_atom_ang": -1.1, "binding_energy_eV": {"r²SCAN": 537.68, "HSE06": 537.64, "PBEsol": 537.56}, "shifts": [{"from": "the substrate's own line", "eV": {"r²SCAN": 1.65, "HSE06": 1.65, "PBEsol": 1.52}, "initial-state_part_in_r²SCAN_eV": 1.11, "final-state_part_in_r²SCAN_eV": 0.54}], "in_r²SCAN": {"bader_charge_without_and_with_the_hole_e": [-1.49, -0.89], "correction_for_the_hole's_images_already_included_eV": 2.89}}, {"line": "O 1s", "atom": "O6", "which_is": "surface O bonded to H and 2 Al", "atoms_like_it_with_itself": 1, "bond_lengths_ang": {"H": [1.01], "Al": [1.77, 1.79]}, "hydrogen_bonds": ["donated to O, 1.66 Å from the H"], "height_over_the_clean_face's_outermost_heavy_atom_ang": -2.5, "binding_energy_eV": {"r²SCAN": 537.79, "HSE06": 537.78, "PBEsol": 537.71}, "shifts": [{"from": "the substrate's own line", "eV": {"r²SCAN": 1.76, "HSE06": 1.79, "PBEsol": 1.67}, "initial-state_part_in_r²SCAN_eV": 1.19, "final-state_part_in_r²SCAN_eV": 0.57}], "in_r²SCAN": {"bader_charge_without_and_with_the_hole_e": [-1.55, -0.93], "correction_for_the_hole's_images_already_included_eV": 2.69}}, {"line": "O 1s", "atom": "O7", "which_is": "surface O bonded to 3 Al", "atoms_like_it_with_itself": 1, "bond_lengths_ang": {"Al": [1.78, 1.79, 1.94]}, "hydrogen_bonds": ["accepted from O, 1.66 Å from the H"], "height_over_the_clean_face's_outermost_heavy_atom_ang": -2.9, "binding_energy_eV": {"r²SCAN": 535.77, "HSE06": 535.73, "PBEsol": 535.84}, "shifts": [{"from": "the substrate's own line", "eV": {"r²SCAN": -0.26, "HSE06": -0.26, "PBEsol": -0.2}, "initial-state_part_in_r²SCAN_eV": -0.32, "final-state_part_in_r²SCAN_eV": 0.06}], "in_r²SCAN": {"bader_charge_without_and_with_the_hole_e": [-1.64, -0.94], "correction_for_the_hole's_images_already_included_eV": 2.68}}], "agreement_of_the_functionals": {"shifts_whose_sign_they_agree_on": 7, "shifts_whose_sign_they_disagree_on": 0, "their_mean_span": "0.07 eV, or 5% of the shifts' mean size"}, "clean_face's_top_atoms'_binding_energies_in_r²SCAN_eV": ["O bonded to H and 2 Al, 1.3 Å deep: 537.32", "O bonded to H and 2 Al, 2.4 Å deep: 537.54", "Al bonded to 5 O, 1.4 Å deep: 79.40", "Al bonded to 5 O, 3.2 Å deep: 79.84", "O bonded to H and Al, 0.0 Å deep: 536.31", "O bonded to H and Al, 0.5 Å deep: 537.19", "O bonded to H and 3 Al, 2.9 Å deep: 537.35", "Al bonded to 6 O, 2.8 Å deep: 79.67", "O bonded to 3 Al, 2.8 Å deep: 535.97", "O bonded to 3 Al, 2.8 Å deep: 536.76", "Al bonded to 4 O, 3.0 Å deep: 79.31", "O bonded to 2 Al, 2.5 Å deep: 535.84"], "structure": {"about": "In Å, with z along the outward normal. The atoms with lines are numbered, and the rest of the species and the slab's nearest atoms follow.", "cell_ang": [[10.363, 0.0, 0.0], [-0.074, 10.699, 0.0], [0.0, 0.0, 23.0]], "atoms": ["Si1 0.00 0.00 0.00", "Cl2 -3.22 1.07 -0.10", "Cl3 0.35 1.98 0.28", "Al4 -4.31 1.01 -1.97", "O5 -0.49 -0.24 -1.53", "O6 -0.58 2.24 -2.90", "O7 -2.98 1.38 -3.33", "H -0.89 -0.53 1.04", "Cl 1.82 -0.97 0.25", "H -0.20 -1.08 -1.93", "H -1.49 1.85 -2.75", "Al -0.92 3.90 -3.42", "Al -3.83 2.85 -3.88", "Al -2.78 -0.28 -3.98", "Al 0.33 1.03 -3.85", "O -4.90 2.65 -2.37", "O -4.09 -0.68 -2.75", "O -5.90 0.10 -1.41", "H -6.57 0.36 -0.78", "H 1.17 -2.42 -1.83", "O -2.62 4.02 -3.16", "O 1.29 2.09 -4.88", "O -0.86 -0.06 -4.43", "Al -5.41 -1.55 -2.00", "O 0.92 -2.30 -2.77", "O -3.81 -0.20 -5.50", "O -0.70 4.15 -5.15", "O 0.32 5.06 -2.83", "O -3.47 3.04 -5.75", "O 1.92 0.40 -3.22", "O -5.95 1.60 -4.54", "O -0.09 -3.57 -1.02", "Al 1.97 4.65 -3.39"]}, "run_times": ["the ground state of a slab in VASP, in PBEsol and then r²SCAN and then HSE06, with its answer to a field (116 atoms): 639 s on 16 vCPUs (AMD EPYC).", "a core hole of a slab in VASP, in PBEsol and then r²SCAN and then HSE06, 7 runs (116 atoms): 436 to 489 s each on 16 vCPUs (AMD EPYC, Intel Xeon)."]}